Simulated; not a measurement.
{"formula": "KAuCl4", "space_group": "P2_1/c", "property": "relaxed structure and formation energy", "method": {"name": "r²SCAN+rVV10", "program": "dft"}, "notes": ["The values with spin–orbit coupling rest on a further run, with no atom moved. All the others leave it out.", "The hull is built from a list of measured and predicted phases of these elements, in the same method. Most of those were relaxed by a learned potential and then loosely by DFT, which in a few left the potential's cell as it was.", "In our tests the cohesive energies of 22 transition metals missed by 0.4 eV per atom on average, and a compound carries its elements' errors in proportion.", "A label such as Au1 counts that element's sites, in the structure's order.", "The formation energy is relative to bcc K, fcc Au and Cl₂ molecules.", "In our tests on compounds of Rh, Ir, Pd, Pt or Au with oxygen or a halogen, the gap in r²SCAN+rVV10 was typically 30 to 50% narrower than HSE06's, which may itself be too wide."], "caution": "Some of these results are doubtful; see the notes after them.", "values": {"formation_energy_eV_per_atom": -1.166, "energy_above_hull_meV_per_atom": 0, "cohesive_energy_eV_per_atom": 2.83, "band_gap_eV": 1.56, "gap_is_direct": true, "least_direct_gap_eV": 1.56, "density_g_per_cm3": 3.88, "volume_Å3_per_atom": 26.94, "magnetic_order": "none", "formation_energy_with_spin_orbit_eV_per_atom": -1.175, "band_gap_with_spin_orbit_eV": 1.57, "least_direct_gap_with_spin_orbit_eV": 1.57, "dimensions_of_bonding": 3, "is_polar": false, "nearest_neighbours_Å": {"Au–Cl": 2.3, "K–Cl": 3.13}, "neighbours": {"K": "9 Cl at 3.13 to 3.53 Å [1 more Cl at 4.03 Å]", "Au1 and Au2": "4 Cl at 2.30 Å [AuCl₄ square]", "Cl1": "1 Au at 2.30 Å and 3 K (1 at 3.24, 1 at 3.28 and 1 at 3.30 Å)", "Cl2, Cl3 and Cl4": "1 Au at 2.30 Å and 2 K at 3.13 to 3.53 Å"}, "shortest_distances_of_other_pairs_Å": {"K–Au": 3.9}, "lowest_mixture_of_other_formulas": [{"formula": "K3AuCl6", "space_group": "P2_1/c", "share_of_atoms": 0.556, "formation_energy_eV_per_atom": -1.582, "structure_is_from": "Alexandria"}, {"formula": "AuCl3", "space_group": "P2_1/c", "share_of_atoms": 0.444, "formation_energy_eV_per_atom": -0.454, "structure_is_from": "the Materials Project"}], "energy_above_that_mixture_meV_per_atom": -85}, "measured": ["Measured at an unlisted temperature: a = 8.619 Å, b = 6.350 Å, c = 12.169 Å and β = 95.72° (Jones and Bembenek, Journal of Chemical Crystallography, 1992; COD 1510092). The relaxed volume is 2.4% smaller. In the measured cell, the relaxed fractional coordinates put every atom within 0.05 Å of its measured place.", "Measured: density 3.75 g/cm³ (monoclinic).", "Measured: formation enthalpy -609 kJ/mol (isoperibol solution calorimetry).", "Measured: volume 27.61 Å³/atom (diffraction)."], "structure": {"cell": {"a": 8.536, "b": 6.308, "c": 12.075, "beta": 96.06}, "sites": [["K", "4e", 0.2085, 0.0503, 0.6816], ["Au", "2a", 0, 0, 0], ["Au", "2b", 0.5, 0, 0], ["Cl", "4e", 0.0995, 0.5492, 0.6831], ["Cl", "4e", 0.1334, 0.7035, 0.9512], ["Cl", "4e", 0.3276, 0.2415, 0.4286], ["Cl", "4e", 0.492, 0.6589, 0.3281]], "relaxed_in": "r²SCAN+rVV10", "before_relaxation": {"source": "a calculated one from the Materials Project", "space_group": "Pc", "cell": {"a": 9.1, "b": 6.587, "c": 12.513, "beta": 96.57}, "sites": [["K", "2a", 0, 0.1985, 0], ["K", "2a", 0.4299, 0.3001, 0.3675], ["Au", "2a", 0.2164, 0.2526, 0.6853], ["Au", "2a", 0.7173, 0.251, 0.6804], ["Cl", "2a", 0.0965, 0.4549, 0.2323], ["Cl", "2a", 0.1252, 0.3028, 0.5059], ["Cl", "2a", 0.3074, 0.2023, 0.8647], ["Cl", "2a", 0.3369, 0.0391, 0.1379], ["Cl", "2a", 0.5545, 0.4977, 0.1106], ["Cl", "2a", 0.7119, 0.1029, 0.5115], ["Cl", "2a", 0.7219, 0.3986, 0.8492], ["Cl", "2a", 0.8807, 0.0004, 0.7501]]}}, "notes_on_the_results": {"notes": ["DFT reaches this structure both by itself and after a learned potential has taken the relaxation's first steps. No distortion of lower symmetry was looked for, except any that an order of spins or orbitals brings, so the crystal may be unstable against one.", "The crystal's relaxation began in space group Pc with 24 atoms in the primitive cell, and ended within 0.03 Å of the higher symmetry of space group P2_1/c.", "Another structure of this formula, one built by analogy with a form of RbAuCl₄, in space group C2/c, lies 3 meV per atom above the crystal, which counts as a tie, and has nearly the same volume.", "The relaxed crystal is itself among the listed phases, one from the Materials Project, and the Materials Project or the COD lists a sample in its space group.", "No moments survive from a start with parallel spins.", "The band gap is direct, at Γ."], "on_the_method": {"known_error": "On compounds with a large volume per atom in our tests, it missed measured formation enthalpies by 0.06 eV per atom and volumes by 1.7% on average. Its competing phases and elements may have used any of our builds. Put on one zero, their energies agreed within 0.13 meV per atom in nine of ten, but about one magnetic run in fifty ended in another state."}}, "run_times": {"relaxation_and_ground_state": ["The learned potential PET-MAD, first guess at the structure, which DFT may not use (24 atoms): 13 s on 4 vCPUs (AMD EPYC).", "r²SCAN+rVV10 single point, 3 runs (24 atoms): from 13 s (60 k-points) to 16 s (18 k-points, spin-polarised) on 16 vCPUs (AMD EPYC), summing to 43 s.", "r²SCAN+rVV10 single point (24 atoms, 12 k-points): 18 s on 4 vCPUs (AMD EPYC).", "r²SCAN+rVV10 relaxation, 3 runs (24 atoms): from 11 s (12 k-points, 2 steps) to 25 s (18 k-points, 8 steps) on 16 vCPUs (AMD EPYC), summing to 51 s.", "r²SCAN+rVV10 single point with band energies, 2 runs (24 atoms, 18 k-points): 9 s (bands at 5 k-points) and 24 s (bands at 66 k-points) on 16 vCPUs (AMD EPYC).", "r²SCAN+rVV10+SOC single point with band energies (24 atoms, 12 k-points, bands at 12 k-points): 25 s on 16 vCPUs (AMD EPYC).", "Together these used 43 vCPU-minutes."]}}